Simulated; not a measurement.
{"formula": "Hf3Al2", "space_group": "P4_2/mnm", "property": "relaxed structure and formation energy", "method": {"name": "r²SCAN", "program": "dft", "known_error": "On alloys and other crystals with few anions or none in our tests, it missed measured formation enthalpies by 0.05 eV per atom and volumes by 1.5% on average. Its competing phases and elements may have used one too. Put on one zero, their energies agreed within 0.13 meV per atom in nine of ten, but about one magnetic run in fifty ended in another state."}, "notes": ["A learned potential took the relaxation's first steps, and DFT finished it. No distortion of lower symmetry was looked for, except any that an order of spins or orbitals brings, so the crystal may be unstable against one.", "The values with spin–orbit coupling rest on a further run, with no atom moved. All the others leave it out.", "The hull is built from a list of measured and predicted phases of these elements, in the same method. Most of those were relaxed by a learned potential and then loosely by DFT, which in a few left the potential's cell as it was.", "In our tests the cohesive energies of 22 transition metals missed by 0.4 eV per atom on average, and a compound carries its elements' errors in proportion.", "The states at the Fermi level are averaged over about 0.1 eV.", "A label such as Hf1 counts that element's sites, in the structure's order.", "The formation energy is relative to hcp Hf and fcc Al.", "Our list of phases has no other structure of this formula, so none was compared."], "structure": {"cell": {"a": 7.545, "c": 6.878}, "sites": [["Hf", "4d", 0, 0.5, 0.25], ["Hf", "4f", 0.1545, 0.1545, 0], ["Hf", "4g", 0.2978, 0.7022, 0], ["Al", "8j", 0.3787, 0.3787, 0.2099]], "relaxed_in": "r²SCAN", "before_relaxation": {"source": "a calculated one from the Materials Project", "space_group": "P4_2/mnm", "cell": {"a": 7.536, "c": 6.868}, "sites": [["Hf", "4d", 0, 0.5, 0.25], ["Hf", "4f", 0.1545, 0.1545, 0], ["Hf", "4g", 0.2978, 0.7022, 0], ["Al", "8j", 0.3787, 0.3787, 0.2098]]}}, "values": {"formation_energy_eV_per_atom": -0.38, "energy_above_hull_meV_per_atom": 37, "cohesive_energy_eV_per_atom": 5.63, "band_gap_eV": 0.0, "states_at_fermi_level_per_eV_per_atom": 0.92, "unenhanced_sommerfeld_coefficient_mJ_per_K2_per_mol_of_atoms": 2.18, "density_g_per_cm3": 10.0, "volume_Å3_per_atom": 19.58, "magnetic_order": "none", "formation_energy_with_spin_orbit_eV_per_atom": -0.382, "band_gap_with_spin_orbit_eV": 0.0, "states_at_fermi_level_with_spin_orbit_per_eV_per_atom": 0.92, "dimensions_of_bonding": 3, "is_polar": false, "nearest_neighbours_Å": {"Al–Al": 2.59, "Hf–Al": 2.74}, "neighbours": {"Hf1": "4 Al at 3.01 Å and 10 Hf (4 at 3.21, 4 at 3.33 and 2 at 3.44 Å)", "Hf2": "6 Al (2 at 2.79 and 4 at 2.89 Å) and 9 Hf at 3.30 to 3.58 Å", "Hf3": "6 Al (2 at 2.74 and 4 at 2.90 Å) and 8 Hf (4 at 3.21, 2 at 3.48 and 2 at 3.58 Å)", "Al": "2 Al at 2.59 and 2.89 Å and 8 Hf at 2.74 to 3.01 Å"}, "lowest_mixture_of_other_formulas": [{"formula": "Hf4Al3", "space_group": "P6/mmm", "share_of_atoms": 0.933, "formation_energy_eV_per_atom": -0.446, "structure_is_from": "the Materials Project"}, {"formula": "Hf", "share_of_atoms": 0.067}], "energy_above_that_mixture_meV_per_atom": 37}, "measured": ["Measured: density 9.941 g/cm³ (X-ray)."], "notes_on_the_results": {"notes": ["The relaxed crystal is itself among the listed phases, one from the Materials Project, and the Materials Project or the COD lists a sample in its space group.", "No lower state came from starting with parallel or opposed spins."]}, "run_times": {"relaxation_and_ground_state": ["r²SCAN single point, 17 runs: from 17 s (20 atoms, 5×5×5 k-mesh, light settings) to 7.0 min (40 atoms, 4×4×4 k-mesh, spin-polarised, light settings) on 4 vCPUs, summing to 25 min.", "r²SCAN single point (20 atoms, 5×5×5 k-mesh, spin-polarised, light settings): 5 s on one H100 GPU.", "r²SCAN relaxation (20 atoms, 96 k-points, 4 steps): 37 s on 4 vCPUs (Intel Xeon 6975P-C).", "r²SCAN relaxation (20 atoms, 250 k-points, 5 steps): 53 s on 16 vCPUs (Intel Xeon).", "r²SCAN single point with band energies (20 atoms, 108 k-points, bands at 77 k-points): 2.2 min on 4 vCPUs (Intel Xeon Platinum 8259CL).", "r²SCAN single point with density of states (20 atoms, 54 k-points, 432-point k-mesh for the density of states): 34 s on 4 vCPUs (Intel Xeon Platinum 8488C).", "r²SCAN+SOC single point with density of states (20 atoms, 54 k-points, 432-point k-mesh for the density of states): 5 s on one H100 GPU.", "Together these used 2.1 vCPU-hours and 9 s of an H100."]}}